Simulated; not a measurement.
{"formula": "Tl2TiBr6", "space_group": "P2_1/c", "property": "relaxed structure and formation energy", "method": {"name": "r²SCAN+rVV10", "program": "our DFT code"}, "notes": ["The values with spin–orbit coupling rest on a further run, with no atom moved. All the others leave it out. In our tests on six compounds, our DFT code and VASP differed by 0.01 eV per atom on average in the coupling's effect on the formation energy.", "The hull is built from a list of measured and predicted phases of these elements, in the same method. Most of those were relaxed by a learned potential and then loosely by DFT, which in a few left the potential's cell as it was.", "In our tests the cohesive energies of 22 transition metals missed by 0.4 eV per atom on average, and a compound carries its elements' errors in proportion.", "Without spin–orbit coupling, which lowers free atoms of Tl, Pb, Bi and Po, the cohesive energy is too high.", "A label such as Br1 counts that element's sites, in the structure's order.", "Our list of phases has no other structure of this formula, so none was compared.", "The gap of a halide in r²SCAN+rVV10 is typically 25 to 35% too narrow, by our tests."], "values": {"formation_energy_eV_per_atom": -1.214, "energy_above_hull_meV_per_atom": 0, "cohesive_energy_eV_per_atom": 3.27, "band_gap_eV": 1.53, "gap_is_direct": false, "least_direct_gap_eV": 1.59, "density_g_per_cm3": 5.78, "volume_Å3_per_atom": 29.87, "magnetic_order": "none", "formation_energy_with_spin_orbit_eV_per_atom": -1.171, "band_gap_with_spin_orbit_eV": 1.49, "least_direct_gap_with_spin_orbit_eV": 1.56, "dimensions_of_bonding": 3, "is_polar": false, "nearest_neighbours_Å": {"Ti–Br": 2.51, "Tl–Br": 3.33}, "neighbours": {"Tl": "10 Br at 3.33 to 3.86 Å [2 more Br at 4.14 to 4.21 Å]", "Ti": "6 Br at 2.51 Å [TiBr₆ octahedron]", "Br1": "1 Ti at 2.51 Å and 4 Tl (2 at 3.37 to 3.39 and 2 at 3.83 to 3.86 Å)", "Br2": "1 Ti at 2.51 Å and 3 Tl (1 at 3.38, 1 at 3.49 and 1 at 3.60 Å)", "Br3": "1 Ti at 2.51 Å and 3 Tl (1 at 3.33, 1 at 3.50 and 1 at 3.56 Å)"}, "lowest_mixture_of_other_formulas": [{"formula": "TiBr4", "space_group": "C2/c", "share_of_atoms": 0.556, "formation_energy_eV_per_atom": -1.336, "structure_is_by_analogy": true}, {"formula": "TlBr", "space_group": "Pm-3m", "share_of_atoms": 0.444, "formation_energy_eV_per_atom": -0.954, "structure_is_from": "the Materials Project"}], "energy_above_that_mixture_meV_per_atom": -48}, "structure": {"cell": {"a": 7.183, "b": 7.205, "c": 12.589, "beta": 124.4}, "sites": [["Tl", "4e", 0.2608, 0.0342, 0.7516], ["Ti", "2a", 0, 0, 0], ["Br", "4e", 0.1992, -0.0015, 0.2405], ["Br", "4e", 0.2266, 0.7232, 0.0172], ["Br", "4e", 0.2974, 0.2107, 0.0215]], "relaxed_in": "r²SCAN+rVV10", "before_relaxation": {"source": "a calculated one from the Alexandria database", "space_group": "P2_1/c", "cell": {"a": 7.413, "b": 8.052, "c": 12.618, "beta": 125.02}, "sites": [["Tl", "4e", 0.2701, 0.0839, 0.7515], ["Ti", "2a", 0, 0, 0], ["Br", "4e", 0.1647, 0.0131, 0.2393], ["Br", "4e", 0.2157, 0.7359, 0.037], ["Br", "4e", 0.3173, 0.1745, 0.037]]}}, "notes_on_the_results": {"notes": ["DFT reaches this structure both by itself and after a learned potential has taken the relaxation's first steps. No distortion of lower symmetry was looked for, except any that an order of spins or orbitals brings, so the crystal may be unstable against one.", "Through its 10 Br, Tl shares faces with 2 Tl and 2 Ti, edges with 4 Tl and 2 Ti, and corners with 8 Tl. Through its 6 Br, Ti shares faces with 4 Tl, and edges with 4 Tl.", "The formation energy is relative to hcp Tl, ω-Ti (lower in r²SCAN+rVV10 than its usual form) and solid Br₂.", "The TiBr₄ in the mixture lies 3 meV per atom below a measured form, which is in space group Pa-3 (COD 1535632).", "No moments survive from a start with parallel spins.", "The band gap is indirect, from a point near k = (0.07, 0.28, −0.1) to Γ. At their nearest, the two edges' k-points lie 0.26 Å⁻¹ apart. The least direct gap lies at a point near k = (0.15, 0.2, −0.14). Here k is in the reciprocal axes of the conventional cell."], "on_the_method": {"known_error": "On compounds with a large volume per atom in our tests, it missed measured formation enthalpies by 0.06 eV per atom and volumes by 1.7% on average. Its competing phases and elements may have used any of our builds. Put on one zero, their energies agreed within 0.13 meV per atom in nine of ten, but about one magnetic run in fifty ended in another state."}}, "run_times": {"relaxation_and_ground_state": ["The learned potential PET-MAD, first guess at the structure, which DFT may not use (18 atoms): 11 s on 4 vCPUs (Intel Xeon).", "Our DFT code, r²SCAN+rVV10 single point, 2 runs (18 atoms, spin-polarised): 9 s (18 k-points) and 10 s (24 k-points) on 16 vCPUs (Intel Xeon).", "Our DFT code, r²SCAN+rVV10 single point (18 atoms, 12 k-points): 11 s on 4 vCPUs (Intel Xeon).", "Our DFT code, r²SCAN+rVV10 relaxation, 4 runs (18 atoms): from 3 s (12 k-points, 2 steps) to 15 s (24 k-points, 8 steps) on 16 vCPUs, summing to 46 s.", "Our DFT code, r²SCAN+rVV10 single point with band energies, 3 runs (18 atoms, 24 k-points): from 12 s (bands at 54 k-points) to 14 s (bands at 50 k-points) on 16 vCPUs (Intel Xeon), summing to 38 s.", "Our DFT code, r²SCAN+rVV10+SOC single point with band energies (18 atoms, 12 k-points, bands at 15 k-points): 22 s on 16 vCPUs (Intel Xeon).", "Together these used 35 vCPU-minutes."]}}